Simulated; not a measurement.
{"formula": "PdAl5", "space_group": "I4/mcm", "property": "electric field gradients and quadrupole couplings", "method": {"name": "r²SCAN", "program": "our DFT code", "known_error": "In our tests on 74 crystals, 83 quadrupole couplings of various elements lay typically 10% from the measured ones, and within 25% four times in five, though small ones can be far off."}, "notes": ["The gradients are for atoms at rest. Vzz is the tensor's principal value of largest size. A coupling is the size of eQVzz/h, for the isotope's tabulated quadrupole moment Q (Stone, IAEA, INDC(NDS)-0833, 2021). A site's number counts its element's sites in the structure's order.", "The gradient at Pd is what is left of large parts that cancel. In our repeats of gradients over 0.3 × 10²¹ V/m² that passed our other checks, our DFT code's and VASP's sizes differed by over a quarter at 3 of 36 sites of Pd and 12 of 55 of Pt."], "caution": "Some of these results are doubtful; see the notes after them.", "structure": {"cell": {"a": 6.351, "c": 9.989}, "sites": [["Pd", "4a", 0, 0, 0.25], ["Al", "4c", 0, 0, 0], ["Al", "16l", 0.1496, 0.6496, 0.1414]], "relaxed_in": "r²SCAN", "starting_structure": "a guess, made by putting other elements into a known structure and scaling its cell"}, "values": {"sites": {"Pd": {"Vzz_1e21_V_per_m2": 1.98, "asymmetry": 0.0, "isotope": "105Pd", "quadrupole_coupling_size_MHz": 31.6, "highest_NQR_line_MHz": 9.49}, "Al1": {"Vzz_1e21_V_per_m2": -3.06, "asymmetry": 0.0, "Vzz_axis": "along c (towards a neighbouring Pd)", "isotope": "27Al", "quadrupole_coupling_size_MHz": 10.8, "highest_NQR_line_MHz": 3.25}, "Al2": {"Vzz_1e21_V_per_m2": 0.3, "asymmetry": 0.83, "Vzz_axis": "at 85° to its shortest bond (to Pd)", "isotope": "27Al", "quadrupole_coupling_size_MHz": 1.08, "highest_NQR_line_MHz": 0.293}}}, "ground_state": {"method": "r²SCAN", "program": "our DFT code", "energy_above_hull_meV_per_atom": 30, "magnetic_order": "none"}, "notes_on_the_results": {"notes": ["By Löwdin's projections, Al1's p orbital along the axis of Vzz holds 0.82 electrons, and the two across it 0.66 each on average; Al2's p orbital along the axis of Vzz holds 0.67 electrons, and the two across it 0.72 each on average. These counts move charge from anions to cations, so they compare only between sites with like neighbours, and to about 0.03 electron. In our tests an imbalance of under 0.2 electron followed the gradient poorly.", "At Pd, a coarser mesh of k-points may change the gradient by up to a quarter, or by 0.04 × 10²¹ V/m² where it is small.", "Where the asymmetry is near 1, Vzz's sign and axis say little."]}, "run_times": {"this_property": ["Our DFT code, r²SCAN single point with electric field gradients (12 atoms, 10×10×10 k-mesh): 6 s on 16 vCPUs (AMD EPYC).", "Our DFT code, r²SCAN single point with electric field gradients (12 atoms, 432 k-points): 7 s on 4 vCPUs (AMD EPYC).", "Our DFT code, r²SCAN single point (12 atoms, 432 k-points): 12 s on 4 vCPUs (AMD EPYC).", "Together these used 2.9 vCPU-minutes."]}}